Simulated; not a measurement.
{"formula": "RbNaLaBr5", "space_group": "C2/c", "property": "band gap", "method": {"name": "HSE06, without phonons or spin–orbit coupling, but for the values that name the coupling", "program": "dft"}, "notes": ["The change that spin–orbit coupling makes to the gap is from HSE06 made self-consistent with it."], "structure": {"cell": {"a": 9.126, "b": 13.416, "c": 10.481, "beta": 107.22}, "sites": [["Rb", "4e", 0, 0.3642, 0.25], ["Na", "4e", 0, 0.6761, 0.25], ["La", "4a", 0, 0, 0], ["Br", "4e", 0, 0.1026, 0.25], ["Br", "8f", 0.1283, 0.1901, 0.6141], ["Br", "8f", 0.1823, 0.4363, 0.9674]], "relaxed_in": "r²SCAN+rVV10", "starting_structure": "a calculated one from the Alexandria database"}, "values": {"band_gap_eV": 5.28, "gap_type": "direct", "valence_top_at": "Γ", "conduction_bottom_at": "Γ", "least_direct_gap_eV": 5.28, "band_gap_with_spin_orbit_eV": 5.2, "least_direct_gap_with_spin_orbit_eV": 5.2}, "ground_state": {"method": "r²SCAN+rVV10", "program": "dft", "energy_above_hull_meV_per_atom": 105, "band_gap_eV": 4.31, "magnetic_order": "none"}, "notes_on_the_results": {"on_the_method": {"known_error": "In our tests on ten ionic halides to which it gave 4 to 6 eV, HSE06 was 1.1 to 2.6 eV narrower than the measured band gap."}}, "run_times": {"this_property": ["HSE06 single point with band energies, 2 runs (16 atoms, bands at 4 k-points): 30 s (12 k-points) and 33 s (8 k-points) on 16 vCPUs (Intel Xeon).", "r²SCAN+SOC single point with band energies (16 atoms, 12 k-points, with a search for the band edges over many further k-points): 36 s on 16 vCPUs (Intel Xeon).", "HSE06+SOC single point with band energies (16 atoms, 8 k-points, bands at 1 k-point): 64 s on 32 vCPUs (Intel Xeon).", "r²SCAN single point (16 atoms, 18 k-points): 24 s on 4 vCPUs (Intel Xeon).", "r²SCAN single point (16 atoms, 63 k-points): 11 s on 16 vCPUs (Intel Xeon).", "r²SCAN single point with band energies, 2 runs (16 atoms, 18 k-points): 8 s (bands at 53 k-points) and 17 s (bands at 26 k-points) on 16 vCPUs.", "r²SCAN single point with band energies, 2 runs (16 atoms, 18 k-points, bands at 15 k-points): 33 to 94 s each on 4 vCPUs (Intel Xeon).", "Together these used 80 vCPU-minutes."]}}